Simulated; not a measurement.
{"formula": "La2ScMg5", "space_group": "I4/mmm", "property": "orbital make-up of the electronic states", "method": {"name": "r²SCAN, with Löwdin's projections of the states", "program": "our DFT code", "known_error": "In our tests on 61 crystals, our DFT code and VASP agreed within 0.05 eV on a centre and 1 point on a share nine times in ten, but another choice of orbitals often changes a share by 10 to 60% of itself, and typically moves a centre by 0.1 eV, or by 0.3 for an early metal's d and 0.7 for a metal's p."}, "notes": ["Our DFT code projects the states on free atoms' orbitals, made orthogonal by Löwdin's method, and our own script averages over energy, so counts and shares are approximate.", "A shell's centre is the mean energy of the middle 80% of its filled states, over all its element's atoms, and its marks are the means around their 10% and 90% points. Its count includes its share of the bonds, so a formally empty shell has one too.", "Energies are from the Fermi level, and states are counted down to −12 eV, or −17 for La 5d and Sc 3d. A shell may have gaps between its marks, so its centre is a mean and needn't be a level. Weight in a distant band can pull a mark far out, and the centre too.", "Densities of states are of both spins, and are converged to about 5%, except beside narrow peaks and in dips. Those at the Fermi level are averaged over about 0.1 eV, so beside a steep edge they take in its tail.", "The rest of the states lies in shells that aren't named, such as most elements' outer s, or in no orbital, as between the atoms. Most metals' empty p shells aren't projected on, so their neighbours' counts and shares take in part of that weight.", "The d shells of La and Sc are wide enough to take in part of the neighbours' states, so their weight in the filled states and at the Fermi level can be too high.", "The f shell of La is empty in the free atom, so its count is mixed in from other states, and its weight in the filled states and at the Fermi level depends much on the projection."], "caution": "The crystal's structure or ground state is in some doubt; see the notes after the results.", "values": {"filled_shells": {"La 5d": {"electrons_per_atom": 2.8, "centre_eV": -1.09, "lower_mark_eV": -2.7, "upper_mark_eV": -0.2}, "La 4f": {"electrons_per_atom": 0.1, "centre_eV": -0.62, "lower_mark_eV": -1.8, "upper_mark_eV": -0.1}, "Sc 3d": {"electrons_per_atom": 2.2, "centre_eV": -0.93, "lower_mark_eV": -2.6, "upper_mark_eV": -0.1}}, "states_at_the_fermi_level_per_eV_per_atom": 0.85, "mean_states_per_eV_per_atom_in_ranges_from_the_fermi_level": {"−1.5 to 0 eV": 0.78, "−0.3 to 0 eV": 0.87, "0 to 0.3 eV": 0.67, "0 to 1.5 eV": 0.97}, "shares_at_the_fermi_level_percent": {"La 5d": 40, "Sc 3d": 25, "La 4f": 4, "the rest": 31}, "states_at_the_fermi_level_per_eV_per_atom_of_its_element": {"La 5d": 1.37, "La 4f": 0.13, "Sc 3d": 1.69}}, "structure": {"cell": {"a": 5.083, "c": 16.622}, "sites": [["La", "4e", 0, 0, 0.2586], ["Sc", "2a", 0, 0, 0], ["Mg", "2b", 0, 0, 0.5], ["Mg", "8g", 0, 0.5, 0.1068]], "relaxed_in": "r²SCAN", "starting_structure": "a calculated one from the Alexandria database"}, "ground_state": {"method": "r²SCAN", "program": "our DFT code", "energy_above_hull_meV_per_atom": 69, "magnetic_order": "ferromagnetic", "kind_of_order_is_decided_in_this_method": false}, "notes_on_the_results": {"notes": ["Within 1.5 eV of the Fermi level the density of states, per eV and atom and averaged over about 0.1 eV, is highest (1.75) at +1.25 eV. Within 1.5 eV of the Fermi level it is lowest (0.39) at the lower end of that range.", "The remaining notes are on the crystal's structure and ground state.", "The magnetic order is undecided, since a rougher run with opposed spins, which are slight within the atomic spheres, ended near or below parallel spins and wasn't followed up. DFT often gives a metal weak moments that the real one lacks, so this one's may not be real."]}, "run_times": {"this_property": ["Our DFT code, r²SCAN single point with density of states, 2 runs (8 atoms, 14×14×14 k-mesh for the density of states, spin-polarised): 40 s (7×7×7 k-mesh) and 62 s (11×11×11 k-mesh) on 16 vCPUs (AMD EPYC)."]}}